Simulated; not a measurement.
{"formula": "CsRuH2F8", "space_group": "C2/m", "property": "Mössbauer parameters", "of": {"nucleus": "99Ru"}, "method": {"name": "r²SCAN", "program": "dft", "known_error": "In our tests its isomer shifts missed 11 measured ones by 0.06 mm/s on average, of a range of 1.9."}, "notes": ["The parameters are for atoms at rest. Velocities are for the γ ray of 89.4 keV. The coupling is eQVzz, for the excited level's tabulated quadrupole moment Q of +231 mb (Stone, IAEA, INDC(NDS)-0833, 2021).", "The hyperfine field rests on the calculated magnetic order, leaves out its orbital and dipolar parts, which can be as large, and isn't given as a value. In our tests on two oxides, with parallel spins, it was 0.9 and 2.9 times the measured one.", "The isomer shift is against Ru metal, from the density at the nucleus by a straight line that is fitted to the measured shifts of 11 sites. Four of those are complex ions, which we calculated in salts of our own choice. We haven't compared this nucleus's calculated couplings with measured ones.", "The gradients are those of the magnetic state, whose order, uneven filling of the orbitals or slight distortion can give a site a gradient or an asymmetry that the structure's symmetry forbids.", "The gradient at Ru depends on how its open d shell is filled, which spin–orbit coupling, left out here, can change. In our tests on four salts of Fe with nearly degenerate d orbitals, the splittings were mostly 1.6 to 3 times too large.", "The remaining notes are on the crystal's structure and ground state.", "r²SCAN can choose the wrong magnetic order, or give one to a crystal that really has none."], "caution": "The crystal's structure or ground state is in some doubt; see the notes after the results.", "values": {"sites": {"Ru": {"isomer_shift_mm_per_s": 0.08, "quadrupole_coupling_mm_per_s": 0.28, "Vzz_1e21_V_per_m2": 3.65, "asymmetry": 0.33, "Vzz_axis": "towards a neighbouring F", "contact_hyperfine_field_T": null}}}, "structure": {"cell": {"a": 8.898, "b": 5.536, "c": 8.276, "beta": 103.29}, "sites": [["Cs", "2a", 0, 0, 0], ["Ru", "2c", 0, 0, 0.5], ["H", "4i", 0.2977, 0, 0.751], ["F", "4i", 0.2173, 0, 0.5567], ["F", "4i", 0.3204, 0, 0.8692], ["F", "8j", 0.0009, 0.2338, 0.662]], "relaxed_in": "r²SCAN", "starting_structure": "a calculated one from the Alexandria database"}, "ground_state": {"method": "r²SCAN", "program": "dft", "energy_above_hull_meV_per_atom": 27, "magnetic_order": "antiferromagnetic"}, "notes_on_the_results": {"notes": ["At Ru the calculation gives a contact hyperfine field of size 56.8 T.", "By Löwdin's projections, Ru's d orbitals hold 5.57 electrons, and dxy + dx²−y² − (dxz + dyz)/2 − dz² is +0.02, with z along the axis of Vzz. These counts move charge from anions to cations, so they compare only between sites with like neighbours, and to about 0.03 electron. A positive imbalance makes Vzz more positive, but uneven p orbitals, which aren't counted, often outweigh it.", "The remaining notes are on the crystal's structure and ground state.", "The crystal's relaxation began in space group P-1 with 12 atoms in the primitive cell, and ended within 0.03 Å of the higher symmetry of space group C2/m.", "Without a U, the gap in r²SCAN of a compound with moments on an open d shell can be several times too narrow.", "The ground state leaves out spin–orbit coupling, which is strong on Ru, and can change or remove the moments, and with them the order and any gap."]}, "run_times": {"this_property": ["r²SCAN single point with electric field gradients (24 atoms, 105 k-points, spin-polarised): 37 s on 16 vCPUs (Intel Xeon).", "r²SCAN single point (24 atoms, 105 k-points, spin-polarised): 45 s on 16 vCPUs (Intel Xeon).", "Together these used 22 vCPU-minutes."]}}